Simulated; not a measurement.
{"property": "core-level binding energies and their shifts (XPS)", "surface": "bare Cu(111)", "species": "imidazole (imidazole), adsorbed whole. 1 of its N is bonded to 1 Cu of the surface.", "structure_from": "r²SCAN+rVV10 in our DFT code relaxed it, after a search with a learned potential. It's the lowest structure found in which the adsorbate stays whole, and its reactions, which may lead lower, weren't searched for. In that functional it lies at -1.03 eV from the clean slab and the free adsorbate.", "series": ["Core levels after adsorption of aromatic rings on bare Cu(111), changing the ring", "Core levels after adsorption of imidazole on the close-packed faces of bare metals, changing the metal", "Core levels after adsorption of imidazole on the metals, nitrides and oxides that meet in selective deposition, changing the surface"], "slab": "The slab was cut from the bulk crystal, with 4 atomic layers. The lowest 2 are held at the bulk's places. Here its cell has 64 Cu, 3 C, 2 N and 4 H in all, on 0.88 nm², which makes 1.14 of the added species per nm².", "definition": "A binding energy is the energy that takes one electron out of that atom's core shell, with the other electrons relaxed and the nuclei held, as in the main line of an X-ray photoelectron spectrum (XPS). It counts from the Fermi level. For a shift from a gas, the clean face's work function is added. A shift is this line less the other, so that a positive one is a higher binding energy. Its initial-state part is the change in the depth of the shell's Kohn–Sham level without a hole, and its final-state part is the rest, which is negative where the hole is better screened. Satellites, multiplets and vibrations are left out.", "method": "Plane-wave PAW DFT in VASP 6.6.1, in r²SCAN, RPBE and PBEsol, all on that one structure, with a cutoff of 450 eV, real-space projectors, Gaussian smearing of 0.15 eV, a shifted 4×4 mesh, and the Coulomb kernel cut off across the vacuum. The PAW files are Cu, C, N_GW and H. Each energy is the difference of two self-consistent total energies, with and without the hole (ΔSCF). The hole is spherical and has no spin, and the rest of the core is frozen. The runs have no spin. The electron goes to the Fermi level. Our own classical correction, for a charge and its mirror image with the calculated dipole, takes out the repulsion of the hole's periodic images. Charges are Bader's, from critic2, and count the hole's own. They're only a rough guide to a shift, since a hole makes its atom's basin swell, and the border between two atoms of one element moves easily. So a species' gain of Bader electrons overstates what the hole draws from the slab, most of all where its atom is bonded to the surface. A bond here is a distance within about 0.4 Å of the sum of two covalent radii.", "scale": "The calculation gives only differences, so each functional is made to match one measured line of each element, which no shift depends on: N 1s at 405.52 eV in NH3 gas (as given by Jana and Herbert, 2023); C 1s at 290.84 eV in CH4 gas (as given by Wang and Chong, 2025); Cu 2p3/2 at 932.7 eV from the Fermi level in copper (as given by the X-Ray Data Booklet).", "known_errors": "Our lab check was on faces of metals, clean and with atoms or small molecules. r²SCAN missed 19 measured shifts of the substrate's own top atoms by 0.07 eV on average, or 20% of their mean size (RPBE by 0.06 eV and PBEsol by 0.06 eV), and by 0.1 at most, and had the right sign in 15 of the 15 of 0.2 eV or more. It missed 34 binding energies by 0.20 eV on average, or 0.05% (RPBE by 0.26 eV and PBEsol by 0.27 eV), and by 0.7 at most. In a change of those from one species or surface to another it missed by 0.29 eV, or 23% of the changes' mean size. That met our own marks. It had no case like this one, with such a species on this sort of substrate, so these values' errors may be larger. On the molecules by which we chose the PAW files, r²SCAN's shifts differed on average from those of all-electron PySCF, whose whole core relaxes, by 0.04 eV for N (1%; 8 molecules; 0.02 eV in the final-state part alone), 0.05 eV for C (1%; 10 molecules; 0.03 eV in the final-state part alone) and 0.09 eV for Cu (16%; 3 molecules; 0.10 eV in the final-state part alone). In tests on Al, Cu or Ru, a line moved by 0.02 eV on average and 0.07 at most with the holes twice as far apart, at the same coverage (6 holes, in PBEsol); by 0.01 eV on average and 0.02 at most with a finer k-mesh (6 holes, in PBEsol); by 0.04 eV on average and 0.14 at most with a cutoff of 600 eV and exact projectors (6 holes, in r²SCAN). At the top of a tall species the holes' distance moved one by 0.11 eV. No thicker slab of a metal was tested. No shift of a surface species from a free molecule was checked against measurements, and such a one also has the error of the face's vacuum level. The lines are for this coverage, and include the field of the species in the other cells. In three PBEsol tests outside metals, a quarter of the coverage moved a line by 0.14 to 0.37 eV, or 14 to 27% of the species' change to the vacuum level. A line also depends on its structure: bonds 0.02 Å shorter moved one molecule's Hf 4f by 0.22 eV.", "substrate": {"about": "Its own lines are of a hole in a supercell of 64 atoms of the bulk crystal, at the slab's calculated lattice. The scales' crystals have lattices of their own, so even a pure metal's line can differ a little from the one that sets its scale.", "binding_energy_eV": {"Cu 2p3/2": {"r²SCAN": 932.8, "RPBE": 932.81, "PBEsol": 932.81}}, "clean_face's_work_function_eV": {"r²SCAN": 4.85, "RPBE": 4.61, "PBEsol": 4.92}, "work_function_with_the_species_in_r²SCAN_eV": 2.75}, "lines": [{"line": "N 1s", "atom": "N1", "which_is": "N in imidazole, bonded to 2 C, and to Cu of the surface", "atoms_like_it_with_itself": 1, "bond_lengths_ang": {"C": [1.32, 1.38], "surface Cu": [2.01]}, "height_over_the_clean_face's_outermost_heavy_atom_ang": 2.2, "doubt": "With a hole in every cell the work function is under 2 eV, so the species probably draws too many electrons. In one such test, putting the holes twice as far apart cut those by 30%, and the line by 0.11 eV.", "binding_energy_eV": {"r²SCAN": 399.71, "RPBE": 399.65, "PBEsol": 399.75}, "shifts": [{"from": "free imidazole's N bonded to 2 C", "eV": {"r²SCAN": 0.23, "RPBE": 0.01, "PBEsol": 0.23}, "initial-state_part_in_r²SCAN_eV": 2.93, "final-state_part_in_r²SCAN_eV": -2.7}], "in_r²SCAN": {"bader_charge_without_and_with_the_hole_e": [-1.3, -1.2], "species'_gain_of_bader_electrons_with_the_hole": 0.63, "correction_for_the_hole's_images_already_included_eV": -0.03}}, {"line": "C 1s", "atom": "C2", "which_is": "C in imidazole, bonded to H and 2 N", "atoms_like_it_with_itself": 1, "bond_lengths_ang": {"H": [1.08], "N": [1.32, 1.35]}, "height_over_the_clean_face's_outermost_heavy_atom_ang": 2.9, "binding_energy_eV": {"r²SCAN": 286.48, "RPBE": 286.35, "PBEsol": 286.42}, "shifts": [{"from": "free imidazole's C bonded to H and 2 N", "eV": {"r²SCAN": -0.59, "RPBE": -0.82, "PBEsol": -0.61}, "initial-state_part_in_r²SCAN_eV": 2.18, "final-state_part_in_r²SCAN_eV": -2.77}], "in_r²SCAN": {"bader_charge_without_and_with_the_hole_e": [1.04, -0.26], "species'_gain_of_bader_electrons_with_the_hole": 0.75, "correction_for_the_hole's_images_already_included_eV": -0.02}}, {"line": "N 1s", "atom": "N3", "which_is": "N in imidazole, bonded to H and 2 C", "atoms_like_it_with_itself": 1, "bond_lengths_ang": {"H": [1.01], "C": [1.35, 1.38]}, "height_over_the_clean_face's_outermost_heavy_atom_ang": 4.2, "doubt": "With a hole in every cell the work function is under 2 eV, so the species probably draws too many electrons. In one such test, putting the holes twice as far apart cut those by 30%, and the line by 0.11 eV. The hole draws much of an electron from the slab, although it lies over 4 Å above the surface. That state may be weak in a spectrum, whose main line would then lie higher.", "binding_energy_eV": {"r²SCAN": 401.76, "RPBE": 401.62, "PBEsol": 401.69}, "shifts": [{"from": "free imidazole's N bonded to H and 2 C", "eV": {"r²SCAN": -0.12, "RPBE": -0.4, "PBEsol": -0.18}, "initial-state_part_in_r²SCAN_eV": 2.11, "final-state_part_in_r²SCAN_eV": -2.23}], "in_r²SCAN": {"bader_charge_without_and_with_the_hole_e": [-1.34, -1.24], "species'_gain_of_bader_electrons_with_the_hole": 0.73, "correction_for_the_hole's_images_already_included_eV": -0.05}}, {"line": "C 1s", "atom": "C4", "which_is": "C in imidazole, bonded to H, C and N", "atoms_like_it_with_itself": 1, "bond_lengths_ang": {"H": [1.08], "C": [1.36], "N": [1.38]}, "height_over_the_clean_face's_outermost_heavy_atom_ang": 3.0, "doubt": "With a hole in every cell the work function is under 2 eV, so the species probably draws too many electrons. In one such test, putting the holes twice as far apart cut those by 30%, and the line by 0.11 eV.", "binding_energy_eV": {"r²SCAN": 285.84, "RPBE": 285.75, "PBEsol": 285.79}, "shifts": [{"from": "free imidazole's C bonded to H, C and N (the one at 290.84 eV in r²SCAN, 1.37 and 1.37 Å from its heavy neighbours)", "eV": {"r²SCAN": -0.15, "RPBE": -0.39, "PBEsol": -0.21}, "initial-state_part_in_r²SCAN_eV": 2.13, "final-state_part_in_r²SCAN_eV": -2.28}], "in_r²SCAN": {"bader_charge_without_and_with_the_hole_e": [0.46, -0.8], "species'_gain_of_bader_electrons_with_the_hole": 0.61, "correction_for_the_hole's_images_already_included_eV": -0.05}}, {"line": "C 1s", "atom": "C5", "which_is": "C in imidazole, bonded to H, C and N", "atoms_like_it_with_itself": 1, "bond_lengths_ang": {"H": [1.08], "C": [1.36], "N": [1.38]}, "height_over_the_clean_face's_outermost_heavy_atom_ang": 4.3, "doubt": "With a hole in every cell the work function is under 2 eV, so the species probably draws too many electrons. In one such test, putting the holes twice as far apart cut those by 30%, and the line by 0.11 eV. The hole draws much of an electron from the slab, although it lies over 4 Å above the surface. That state may be weak in a spectrum, whose main line would then lie higher.", "binding_energy_eV": {"r²SCAN": 286.27, "RPBE": 286.19, "PBEsol": 286.23}, "shifts": [{"from": "free imidazole's C bonded to H, C and N (the one at 291.27 eV in r²SCAN, 1.37 and 1.37 Å from its heavy neighbours)", "eV": {"r²SCAN": -0.15, "RPBE": -0.38, "PBEsol": -0.21}, "initial-state_part_in_r²SCAN_eV": 2.07, "final-state_part_in_r²SCAN_eV": -2.22}], "in_r²SCAN": {"bader_charge_without_and_with_the_hole_e": [0.38, -0.8], "species'_gain_of_bader_electrons_with_the_hole": 0.7, "correction_for_the_hole's_images_already_included_eV": -0.07}}, {"line": "Cu 2p3/2", "atom": "Cu6", "which_is": "surface Cu bonded to 9 Cu, and to N of the species", "atoms_like_it_with_itself": 1, "bond_lengths_ang": {"Cu": "2.55 to 2.60", "species N": [2.01]}, "height_over_the_clean_face's_outermost_heavy_atom_ang": 0.2, "binding_energy_eV": {"r²SCAN": 932.56, "RPBE": 932.58, "PBEsol": 932.59}, "shifts": [{"from": "the substrate's own line", "eV": {"r²SCAN": -0.24, "RPBE": -0.23, "PBEsol": -0.22}, "initial-state_part_in_r²SCAN_eV": -0.11, "final-state_part_in_r²SCAN_eV": -0.13}], "in_r²SCAN": {"bader_charge_without_and_with_the_hole_e": [0.18, 0.68], "correction_for_the_hole's_images_already_included_eV": 0.0}}], "agreement_of_the_functionals": {"shifts_whose_sign_they_agree_on": 5, "shifts_whose_sign_they_disagree_on": 0, "other_shifts_within_0.1_eV_of_zero_in_one_or_more": 1, "their_mean_span": "0.20 eV, or 83% of the shifts' mean size"}, "clean_face's_top_atoms'_binding_energies_in_r²SCAN_eV": ["Cu bonded to 9 Cu, 0.0 Å deep: 932.48", "Cu bonded to 12 Cu, 2.0 Å deep: 932.77"], "structure": {"about": "In Å, with z along the outward normal. The atoms with lines are numbered, and the rest of the species and the slab's nearest atoms follow.", "cell_ang": [[10.07, 0.0, 0.0], [-5.035, 8.721, 0.0], [0.0, 0.0, 22.0]], "atoms": ["N1 0.00 0.00 0.00", "C2 -0.03 -1.09 0.75", "N3 -0.07 -0.74 2.06", "C4 -0.02 1.08 0.86", "C5 -0.06 0.63 2.14", "Cu6 0.03 0.03 -2.01", "H 0.00 2.09 0.48", "H -0.09 1.15 3.09", "H -0.10 -1.39 2.83", "H -0.03 -2.10 0.39", "Cu 1.30 2.24 -2.20", "Cu 2.57 0.03 -2.19", "Cu -2.52 0.03 -2.19", "Cu 1.30 -2.17 -2.20", "Cu -1.25 -2.17 -2.21", "Cu -1.24 2.24 -2.20", "Cu 1.28 0.75 -4.17", "Cu -1.21 0.75 -4.17", "Cu 0.03 -1.40 -4.18", "Cu 0.03 -4.33 -2.17", "Cu 0.03 4.40 -2.17"]}, "run_times": ["the ground state of a slab in VASP, in PBEsol and then RPBE and then r²SCAN (73 atoms): 2,083 s on 16 vCPUs (AMD EPYC).", "a core hole of a slab in VASP, in PBEsol and then RPBE and then r²SCAN, 6 runs (73 atoms): 1,624 to 4,966 s each on 16 vCPUs (AMD EPYC, Intel Xeon)."]}